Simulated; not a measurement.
{"formula": "La3AlCrSe7", "space_group": "P1", "property": "band gap and magnetic moments under pressure", "method": {"name": "r²SCAN+rVV10, from cells of slightly less and more volume with the shape and atoms relaxed, at 0 K", "program": "dft", "known_error": "In our tests of r²SCAN on nine mostly stiff crystals without moments, the gap's dE/d ln V was on average 1.0 eV from the measured one and its dE/dP 7 meV per GPa, though a soft crystal's error per GPa can be many times that, and those tests say nothing of a magnet's slopes."}, "notes": ["The remaining notes are on the crystal's structure and ground state.", "Without a U, the gap in r²SCAN+rVV10 of a compound with moments on an open d shell can be several times too narrow.", "r²SCAN+rVV10 can choose the wrong magnetic order, or give one to a crystal that really has none."], "caution": "Some of these results are doubtful; see the notes after them.", "structure": {"cell": {"a": 6.337, "b": 10.546, "c": 10.553, "alpha": 119.78, "beta": 90.26, "gamma": 90.37}, "sites": [["La", "1a", 0, 0, 0], ["La", "1a", 0, 0.9189, 0.5191], ["La", "1a", 0.0013, 0.521, 0.6042], ["La", "1a", 0.4968, 0.3763, 0.2295], ["La", "1a", 0.4996, 0.7721, 0.1458], ["La", "1a", 0.5015, 0.2922, 0.7494], ["Al", "1a", 0.4161, 0.8149, 0.7072], ["Al", "1a", 0.915, 0.4822, 0.042], ["Cr", "1a", 0.2889, 0.1483, 0.3767], ["Cr", "1a", 0.7908, 0.1494, 0.3763], ["Se", "1a", 0.0209, 0.2403, 0.6146], ["Se", "1a", 0.0426, 0.2878, 0.2833], ["Se", "1a", 0.0593, 0.9105, 0.2322], ["Se", "1a", 0.2723, 0.6677, 0.4683], ["Se", "1a", 0.2741, 0.0535, 0.7996], ["Se", "1a", 0.2739, 0.7249, 0.8562], ["Se", "1a", 0.2847, 0.4789, 0.0397], ["Se", "1a", 0.522, 0.385, 0.5203], ["Se", "1a", 0.5418, 0.0063, 0.4662], ["Se", "1a", 0.5584, 0.0547, 0.1413], ["Se", "1a", 0.7712, 0.2438, 0.954], ["Se", "1a", 0.7729, 0.5751, 0.8951], ["Se", "1a", 0.7738, 0.6281, 0.2805], ["Se", "1a", 0.7858, 0.8127, 0.7065]], "relaxed_in": "r²SCAN+rVV10", "starting_structure": "a guess, made by putting other elements into another crystal's structure, and relaxing or resizing it with learned potentials"}, "values": {"gap_slope_with_pressure_meV_per_GPa": -19.7, "gap_slope_with_log_volume_eV": 1.06, "least_direct_gap_slope_with_log_volume_eV": 0.79, "log_moment_slope_with_log_volume": 0.12, "hydrostatic_bulk_modulus_GPa": 54.0}, "ground_state": {"method": "r²SCAN+rVV10", "program": "dft", "energy_above_hull_meV_per_atom": 0, "band_gap_eV": 0.52, "magnetic_order": "antiferromagnetic", "kind_of_order_is_decided_in_this_method": false}, "notes_on_the_results": {"notes": ["Those differ slightly, which adds to the error of any difference between the runs, and can by itself fail a check.", "With 2% less and more volume (steps of 0.02 in ln V), and the shape and atoms relaxed, in the same magnetic order, the pressure changes by +1.13 and −1.03 GPa, which is a bulk modulus of 54.0 GPa. Each 1% of volume changes a by 0.51%, b by 0.24% and c by 0.23%, and the angles too.", "The r²SCAN+rVV10 gap changes by −23 meV when squeezed and by +20 meV when stretched, so dE/d ln V is 1.06 eV and dE/dP is −19.7 meV per GPa.", "The least direct gap changes by −17 meV when squeezed and by +14 meV when stretched, so its dE/d ln V is 0.79 eV and its dE/dP is −14.6 meV per GPa.", "The integral of the spin density's size, which is 0.35 μB per atom, changes by −0.24% when squeezed and by +0.23% when stretched, so d ln m/d ln V is 0.12.", "Its elastic constants didn't settle whether the structure is mechanically stable, and these results are for it with its symmetry kept.", "A slope of under 1 eV in the volume is within the method's error, so even its sign is unsure.", "The remaining notes are on the crystal's structure and ground state.", "The crystal's relaxation began in space group P6_3 with 24 atoms in the primitive cell, and didn't keep that symmetry.", "The magnetic order is undecided, since the lowest states are too close to rank with confidence.", "The gap depends on the order: in r²SCAN+rVV10 and on the same k-points, another state, with a net moment of 4.0 μB per formula unit, has a gap that is 0.33 eV narrower.", "Against the structure on which the magnetic orders were first compared, the lowest one's relaxation shifts atoms by up to 0.13 Å."]}, "run_times": {"this_property": ["r²SCAN+rVV10 relaxation in a fixed cell, 4 runs (48 atoms, 36 k-points, spin-polarised): from 6.2 min (3 steps) to 13 min (5 steps) on 16 vCPUs (AMD EPYC), summing to 40 min.", "r²SCAN+rVV10 relaxation in a fixed cell, 7 runs (48 atoms, 36 k-points, spin-polarised): from 27 min (3 steps) to 1.7 h (10 steps) on 16 vCPUs, summing to 7.0 h.", "r²SCAN+rVV10 single point with band energies, 3 runs (48 atoms, 36 k-points, bands at 75 k-points, spin-polarised): 8.5 to 20 min each on 16 vCPUs, summing to 48 min.", "Together these used 135 vCPU-hours."]}}